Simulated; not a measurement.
{"formula": "La4Bi2S9", "space_group": "Pnma", "property": "point defect", "of": {"defect": "Bi on S's site", "site": ["S", "4c", 0.4396, 0.25, 0.2115]}, "method": {"name": "r²SCAN+rVV10 supercell at one k-point, searched from several starting structures in PBEsol, corrected for its size, and set against HSE06's band edges", "program": "VASP 6.6.1, with our DFT code for the band edges and the permittivity, and pydefect 0.10.1 for the correction"}, "notes": ["Only the nearest neighbours are listed, so longer bonds may be left out."], "caution": "Some of these results are doubtful; see the notes after them.", "structure": {"cell": {"a": 28.467, "b": 4.025, "c": 12.907}, "sites": [["La", "4c", 0.0509, 0.25, 0.2444], ["La", "4c", 0.1866, 0.25, 0.1124], ["La", "4c", 0.3075, 0.25, 0.9319], ["La", "4c", 0.3206, 0.25, 0.2674], ["Bi", "4c", 0.0606, 0.25, 0.5742], ["Bi", "4c", 0.4344, 0.25, 0.4445], ["S", "4c", 0.1341, 0.25, 0.9013], ["S", "4c", 0.1453, 0.25, 0.322], ["S", "4c", 0.1574, 0.25, 0.598], ["S", "4c", 0.2558, 0.25, 0.7358], ["S", "4c", 0.2687, 0.25, 0.469], ["S", "4c", 0.3881, 0.25, 0.6286], ["S", "4c", 0.4396, 0.25, 0.2115], ["S", "4c", 0.4602, 0.25, 0.9049], ["S", "4c", 0.4987, 0.25, 0.6119]], "relaxed_in": "r²SCAN+rVV10", "starting_structure": "a calculated one from the Materials Project"}, "values": {"host_band_gap_eV": 1.71, "stable_charges": [3, 1, -1], "further_charges_may_be_stable": true, "transition_levels": [{"charges": "+3/+1", "above_valence_band_eV": 0.62, "below_conduction_band_eV": 1.09}, {"charges": "+1/-1", "above_valence_band_eV": 1.09, "below_conduction_band_eV": 0.62}], "formation_energy_with_fermi_level_at_valence_band_top_eV": {"+3": -0.25, "+2": 0.56, "+1": 0.99, "0": 2.1, "-1": 3.17}, "formation_energy_with_fermi_level_in_mid_gap_eV": 1.84, "growth_for_these_energies": {"favours_the_defect": "most", "chemical_potentials_from_elements_at_0_K_eV": {"Bi": 0.0, "S": -0.79}, "in_equilibrium_with": ["the phases into which the crystal would decompose, in its place", "elemental Bi", "solid La₂S₃ from the Materials Project", "solid LaBiS₃ (structure by analogy)"]}, "opposite_growth": {"chemical_potentials_from_elements_at_0_K_eV": {"Bi": -0.56, "S": -0.41}, "in_equilibrium_with": ["the phases into which the crystal would decompose, in its place", "solid La₂S₃ from the Materials Project", "solid LaBiS₃ (structure by analogy)", "solid LaS₂ from the Materials Project"], "adds_to_formation_energy_eV": 0.94}, "capture_of_a_carrier": {"charge_before": -1, "captures": "hole", "zero_phonon_line_eV": 1.07, "relaxation_energy_eV": 0.38, "mean_phonon_energy_meV": 24, "huang_rhys_factor": 16.1, "classical_barrier_to_nonradiative_capture_eV": 0.3, "emission_peak_if_radiative_eV": 0.68, "emission_width_at_300_K_eV": 0.34}}, "ground_state": {"method": "r²SCAN+rVV10", "program": "our DFT code", "energy_above_hull_meV_per_atom": 13, "magnetic_order": "none"}, "notes_on_the_results": {"notes": ["Charges from +3 to −1 were calculated, in a supercell of 180 atoms whose images lie 12.1 Å apart. There, at one mean-value k-point, away from Γ, VASP relaxed 17 defect structures with PBEsol, and then, with r²SCAN+rVV10, the best at each charge that the defect held. A relaxation stops, often at its first step in the second functional, once it is predicted to gain under 4 meV more in the first or 8 meV in the second, and that gain is counted. One that runs out of steps may have up to 50 meV left. The size correction (after Kumagai and Oba) uses a static permittivity of 23 to 30 by axis. Of three sites it is on the one that is lowest at a charge of −1, by 0.43 and 0.63 eV in PBEsol. Its other charges were started only there, and on another site its levels may differ. Of the nine sites that S has, only three were calculated.", "Aligned by the mean electrostatic potential, HSE06's valence-band top lies 0.32 eV below r²SCAN+rVV10's, and its conduction-band bottom 0.12 eV above r²SCAN+rVV10's, whose gap is 1.27 eV with the supercell's settings. These values leave out spin–orbit coupling, which narrows the ground state's gap by 0.03 eV. Unless it is said below, a deep level stays put while those edges move, so its depth changes by that edge's shift.", "The level (+3/+1) takes more than one electron at once (negative U), and there the charge +2 lies 0.19 eV higher. The level (+1/−1) takes more than one electron at once, but there the charge 0 lies 0.02 eV higher, so near that a negative U isn't shown.", "At a charge of −1, it has 3 Bi at 2.89 to 3.03 Å, 2 La at 3.32 to 3.46 Å and 2 S at 3.50 Å, where S had 3 Bi at 2.68 to 3.01 Å, 2 La at 3.22 to 3.46 Å and 2 S at 3.51 Å. At a charge of +1, it has 1 S at 2.75 Å, 3 Bi at 2.98 to 3.17 Å and 1 La at 3.40 Å, where S had 3 Bi at 2.68 to 3.01 Å and 2 La at 3.22 to 3.46 Å (of which 1 La is now 3.75 Å away), and lies 0.4 Å off the site. At a charge of +3, it has 2 S at 2.65 Å and 1 La at 3.21 Å, where S had 3 Bi at 2.68 to 3.01 Å and 2 La at 3.22 to 3.46 Å (of which 1 La is now 4.23 Å away and 3 Bi are now 3.24 to 3.34 Å away), and lies 0.9 Å off the site.", "These energies put the crystal 13 meV per atom above its competing phases of other formulas, which is within the functional's error, so it is taken as level with them, which narrows the chemical potentials' range or fixes them.", "At a charge of −1 the defect can capture a hole from the valence-band top, which frees 1.07 eV. The atoms then move, by 3.8 amu^½ Å in mass-weighted distance, and give 0.38 eV to phonons, so the emission peaks at 0.68 eV. Of that relaxation, 0.06 eV is the correction for the cell's size, mostly for the ions' polarisation beyond it. The motion and its forces are only those within the cell. By the forces that set off that motion, the phonons' mean energy is 24 meV, and so the Huang–Rhys factor is 16. That makes the band 0.22 eV wide at half its height in the cold, and 0.34 eV at 300 K. The two states' parabolas cross 0.30 eV up, which is the classical barrier to capture without light. Any error in HSE06's gap passes into these energies. This capture is at the level (0/−1), 1.07 eV above the valence-band top and 0.64 eV below the conduction-band bottom. That isn't among the levels above, since the state at a charge of 0 misses being stable by 0.02 eV where it comes nearest. In that state, with one unpaired electron and 61% of the atoms' spin on one Bi, it has 3 Bi at 2.92 to 3.10 Å, 2 S at 3.49 Å and 2 La at 3.51 Å, where S had 3 Bi at 2.68 to 3.01 Å, 2 La at 3.22 to 3.46 Å and 2 S at 3.51 Å. Stiff modes rule the phonons' mean energy, so the Huang–Rhys factor is a lower bound. In our tests in GaN, this method's emission peaks were 0.15 to 0.9 eV too low.", "Much of the conduction-band bottom lies on La, whose 4f levels r²SCAN+rVV10 misplaces, so the defect's levels are less sure than usual. Not every starting structure settled in the search for a distortion that traps an electron at a charge of +1, so a lower state at a charge of 0 may have been missed.", "These further numbers aren't settled. At a charge of 0 the search for a trapped electron found one that is bound by 0.55 eV, but its level reached the gap's other edge, where this method can't follow it. The distortion that traps the electron costs 0.68 eV, so that its light would peak at 0.48 eV.", "With the Fermi level less than 0.08 eV above the valence-band top its energy is below zero, so it would form until it had pushed the Fermi level back.", "The remaining notes are on the crystal's structure and ground state.", "Spin–orbit coupling narrows the gap in r²SCAN+rVV10 little, if at all. In our tests on such compounds of Pb, Bi or Po, that gap was typically 20 to 30% narrower than HSE06's, which may itself be too wide."], "on_the_method": {"known_error": "This sort of defect wasn't checked systematically, but donors' levels deeper than 0.1 eV were 0.4 eV from measured ones on average, and anion vacancies' 0.6 eV; formation energies were 0.5 eV off for Schottky and Frenkel pairs, nearly all in halides, and a like calculation of neutral oxygen vacancies was 0.8 eV off."}}, "run_times": {"this_property": ["Our DFT code, r²SCAN single point, 2 runs (60 atoms): 23 s (10 k-points) and 47 s (28 k-points) on 16 vCPUs (AMD EPYC).", "Our DFT code, r²SCAN single point with band energies, 2 runs (60 atoms, 10 k-points): 35 s (bands at 9 k-points) and 99 s (bands at 40 k-points) on 16 vCPUs (AMD EPYC).", "Our DFT code, HSE06 single point (60 atoms, 6 k-points): 12 min on 32 vCPUs (AMD EPYC).", "Our DFT code, r²SCAN single point with band energies (60 atoms, 21 k-points, bands at 4 k-points): 21 s on 16 vCPUs (AMD EPYC).", "Our DFT code, r²SCAN DFPT Γ-point phonons, permittivity and Born charges with their ground state (60 atoms, 16 k-points, further k-points of its own for the field's response): 15 min on 16 vCPUs (AMD EPYC).", "pydefect, finite-size charge corrections, 25 runs: 2 to 9 s each on 4 vCPUs, summing to 99 s.", "Its runs, timed or not, include those on the perfect crystal, and any on an element, but not those behind its hull of competing phases."]}}